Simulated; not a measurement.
{"formula": "Na2CePuS4", "space_group": "P2/m", "property": "band gap", "method": {"name": "HSE06, without phonons or spin–orbit coupling", "program": "dft", "known_error": "We have no test on such magnets, and in our tests on four magnetic dioxides of actinides HSE06 missed the measured gap by 0.3 eV on average."}, "notes": ["Whether the gap is direct is judged in the zone of the magnetic cell, which is twice as large as the crystal's primitive cell and folds its bands.", "Spin–orbit coupling, which is left out, splits a partly filled f shell, and may change this gap markedly.", "The remaining notes are on the crystal's structure and ground state.", "r²SCAN leaves the 4f electron of trivalent Ce at the Fermi level, which can make an insulator a metal. A partly filled 4f shell has several states in r²SCAN, and a calculation can end in one that is up to 0.1 eV per atom above the lowest.", "A partly filled 5f shell has several states in r²SCAN, and a calculation can end in one that is up to 0.1 eV per atom above the lowest, with another gap and another ranking of the magnetic orders.", "r²SCAN puts the filled 5f levels of plutonium too high and the empty ones too low, so the real gap may be much wider than r²SCAN's.", "r²SCAN can choose the wrong magnetic order, or give one to a crystal that really has none."], "caution": "The crystal's structure or ground state is in some doubt; see the notes after the results.", "structure": {"cell": {"a": 7.01, "b": 4.123, "c": 7.172, "beta": 109.87}, "sites": [["Na", "1a", 0, 0, 0], ["Na", "1f", 0, 0.5, 0.5], ["Ce", "1e", 0.5, 0.5, 0], ["Pu", "1g", 0.5, 0, 0.5], ["S", "2m", 0.2659, 0, 0.7519], ["S", "2n", 0.2685, 0.5, 0.2599]], "relaxed_in": "r²SCAN", "starting_structure": "a calculated one from the Alexandria database"}, "values": {"band_gap_eV": 2.7, "gap_type": "direct", "least_direct_gap_eV": 2.7, "band_gap_with_spin_orbit_eV": null}, "ground_state": {"method": "r²SCAN", "program": "dft", "energy_above_hull_meV_per_atom": 1, "band_gap_eV": 0.37, "band_gap_with_spin_orbit_eV": 0.45, "magnetic_order": "antiferromagnetic"}, "notes_on_the_results": {"notes": ["HSE06 with spin–orbit coupling isn't set up here for magnets. The change that the coupling makes in r²SCAN would leave a gap of 2.78 eV, but what it does to this partly filled shell there needn't hold in HSE06.", "The remaining notes are on the crystal's structure and ground state.", "The ground state's moments on plutonium are the spins alone, without the orbital moments that spin–orbit coupling brings. The real moments on plutonium, and their order, may be quite different, or they may vanish."]}, "run_times": {"this_property": ["HSE06 single point with band energies, 2 runs (16 atoms, 3×3×3 k-mesh, bands at 9 k-points, spin-polarised): 17 to 66 min each on 16 vCPUs (Intel Xeon).", "PBEsol+U single point, 2 runs (16 atoms, 6 k-points, spin-polarised): 14 to 86 s each on 4 vCPUs (Intel Xeon).", "PBEsol+U search for the lowest filling of the orbitals (16 atoms, 6 k-points, spin-polarised, light settings): 3.0 min on 4 vCPUs (Intel Xeon).", "Together these used 23 vCPU-hours."]}}